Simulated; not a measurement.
{"formula": "Cs4YAc3O8", "space_group": "R-3m", "property": "band gap", "method": {"name": "HSE06, without phonons or spin–orbit coupling, but for the values that name the coupling", "program": "dft", "known_error": "In our tests on 150 semiconductors to which it gave 1 to 4 eV, HSE06 missed the measured gap by 0.3 eV on average, and was up to about 1 eV too narrow in ionic ones."}, "notes": ["Whether the gap is direct is left open, since the calculated cell is nearly 4 copies of a smaller one, whose bands it folds together.", "The change that spin–orbit coupling makes to the gap is from HSE06 made self-consistent with it.", "In our tests on 16 gaps under 4 eV, HSE06 with the coupling was 0.2 eV narrower than measured on average, and it can be 1 eV narrower in an ionic crystal."], "values": {"band_gap_eV": 3.54, "gap_type": null, "least_direct_gap_eV": null, "band_gap_with_spin_orbit_eV": 3.25}, "structure": {"cell": {"a": 7.614, "c": 20.787}, "sites": [["Cs", "3a", 0, 0, 0], ["Cs", "9e", 0.5, 0, 0], ["Y", "3b", 0, 0, 0.5], ["Ac", "9d", 0.5, 0, 0.5], ["O", "6c", 0, 0, 0.2255], ["O", "18h", 0.1567, 0.8433, 0.5569]], "relaxed_in": "r²SCAN", "starting_structure": "a calculated one from the Alexandria database"}, "ground_state": {"method": "r²SCAN", "program": "dft", "energy_above_hull_meV_per_atom": 27, "band_gap_eV": 2.62, "band_gap_with_spin_orbit_eV": 2.36, "magnetic_order": "none"}, "run_times": {"this_property": ["HSE06 single point with band energies (16 atoms, 3×3×3 k-mesh, bands at 3 k-points): 18 s on 32 vCPUs (AMD EPYC).", "HSE06 single point (16 atoms, 16 k-points): 17 s on 16 vCPUs (Intel Xeon).", "HSE06+SOC single point (16 atoms, 16 k-points): 2.2 min on 32 vCPUs (AMD EPYC).", "Together these used 86 vCPU-minutes."]}}